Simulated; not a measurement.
{"formula": "TiFeCoNi", "space_group": "Pmmm", "property": "magnetocrystalline anisotropy and orbital moments", "method": {"name": "r²SCAN with spin–orbit coupling, in the projected form, by second variation, summed by tetrahedra", "program": "dft", "known_error": "On 20 ferromagnetic metals in our tests, given their measured structures and orders, it had the measured easy direction for 16 and the anisotropy constant within a factor of two for 10, but another order can reverse its sign. r²SCAN has no unique form for spins that can tilt. On 60 random magnets with small cells, in the DFT code but with smearing, older PAW data and coarser k-meshes, the spin–orbit part in its multicollinear form, which we trust less, differed from the projected form's by a median of 21%, and had the other sign for 6. In the projected form, second variation came within 10% of self-consistent runs for 56 of the 58 of those that had both."}, "notes": ["The anisotropy field is 2K/M, the magnetic hardness is √(K/μ₀M²), and the bound on the energy product is for a coercivity as large as that field.", "The anisotropy is for 0 K, and includes the dipolar energy. We haven't tested the orbital moments against measurements.", "The remaining notes are on the crystal's structure and ground state.", "r²SCAN puts the magnetic metals Cr, Fe and Co too low in energy beside many of their compounds, so one that has been made can seem unstable, most of all where that element is among its competing phases.", "r²SCAN can give a metal moments that are too large, or that the real one lacks, and can choose the wrong order."], "caution": "Some of these results are doubtful; see the notes after them.", "structure": {"cell": {"a": 3.471, "b": 3.721, "c": 3.68}, "sites": [["Ti", "1a", 0, 0, 0], ["Fe", "1g", 0, 0.5, 0.5], ["Co", "1f", 0.5, 0.5, 0], ["Ni", "1d", 0.5, 0, 0.5]], "relaxed_in": "r²SCAN", "starting_structure": "a calculated one from the Alexandria database"}, "values": {"anisotropy_constant_MJ_per_m3": 0.25, "anisotropy_energy_meV_per_magnetic_atom": 0.037, "easy_axis": "a", "hard_axis": "c", "direction_is_clear_of_the_k_point_error": true, "anisotropy_field_T": 0.91, "magnetic_hardness_parameter": 0.81, "bound_on_the_energy_product_kJ_per_m3": 96, "spin_magnetisation_T": 0.69, "orbital_moments_μB": {"spins along a": {"Ti": -0.013, "Fe": 0.053, "Co": 0.049, "Ni": 0.004}, "spins along b": {"Ti": -0.004, "Fe": 0.049, "Co": 0.056, "Ni": 0.009}}}, "ground_state": {"method": "r²SCAN", "program": "dft", "energy_above_hull_meV_per_atom": 108, "magnetic_order": "ferrimagnetic"}, "notes_on_the_results": {"notes": ["Spin–orbit coupling is added to the collinear state by second variation. In r²SCAN the spin moments within atomic spheres are Ti −0.64, Fe 2.50, Co 1.34, Ni 0.12 μB. The magnetic atoms are taken to be those of Fe and Co.", "The easiest direction is a. Spins along b cost 0.0371 meV per magnetic atom more, and along c, the hardest, 0.0963. The barrier between the first two is K = 0.250 MJ/m³, to within about 0.012 from the k-points and how they are summed.", "In meV per magnetic atom, the energy along b less that along a is made of −0.003 from spin–orbit coupling in second variation with smearing, −0.001 from removing the smearing and +0.041 from the dipolar fields between the atoms (without a sample's shape). Half the change in each element's spin–orbit energy is Ti −0.007, Fe +0.052, Co −0.039, Ni −0.008. That splits what two elements cause together equally between them, and would add up to the first part if second order were exact.", "Orbital moments are means over a site's atoms, projected on orthogonalised (Löwdin) atomic orbitals, in second variation, and positive where parallel to the atom's spin.", "The elements' parts nearly cancel, so second variation may be far off a self-consistent result.", "The dipolar part is summed over the spin density of the run without spin–orbit coupling. It leaves out each atom's field on itself, taking an atom to be all the points that lie nearest to it.", "In its projected form, r²SCAN sees the spin density only along the direction that is being tested, so a tilt of the spins away from that direction has no exchange field.", "The finest k-mesh has 6,912 points. The directions' energies are summed on it by tetrahedra, which have no smearing but converge more slowly with the k-mesh. The density, the spin and orbital moments and the elements' shares have a Gaussian smearing of 0.1 eV. The PAW data and the cutoff, of 561 eV, are the defaults of the DFT code."]}, "run_times": {"this_property": ["r²SCAN single point (4 atoms, 864 k-points, spin-polarised): 18 s on 4 vCPUs (Intel Xeon).", "NumPy and SciPy, dipolar sum over the spin density: 2 s on 4 vCPUs (Intel Xeon).", "r²SCAN single point with force-theorem magnetic anisotropy, continued from the converged state (4 atoms, 864 k-points, 6,912-point k-mesh for the non-self-consistent bands, spin-polarised): 2.2 min on 4 vCPUs (Intel Xeon).", "Together these used 10 vCPU-minutes."]}}